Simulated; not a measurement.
{"material": "amorphous SiO₂/largely crystalline HfO₂ with an oxide layer of 75% Ta and 25% Dy", "family": "dipole layers between amorphous silica and largely crystalline hafnia", "design": {"dopant": "Dy", "codopant": "Ta", "share": 75}, "added_cations_1e14_per_cm2": {"Dy": 1.81, "Ta": 5.44}, "method": "Learned potentials made this structure. NEP89 quenched the two films, and PET-MAD relaxed them, and then, with every mass set to 25 u, melted the middle of the stack at 5000 K, held it at 3200 K for 4.5 ps, cooled it to 1400 K in 9 ps and then to 100 K, and relaxed it. r²SCAN in our DFT code at 500 eV (PAW, Γ point, dipole correction) then relaxed it for up to 12 steps, towards 0.12 eV/Å. Atoms tagged 0 stayed where the potentials put them, and those tagged 2 moved as one body. The undoped stacks' and crystalline oxides' values were calculated beforehand in our DFT code, with the same PAW files. A threshold shift is the vacuum step of a blank, which is the same stack with a layer of HfO₂, less this stack's. The learned potential is poor for open 4f shells, so it melted Y in place of Dy, and only the DFT relaxation tells the two apart. There Dy is trivalent, with its 4f electrons held in the core, so their levels are left out of the gap.", "check_against_measurements": "This method missed its check: for six elements, differences between mean shifts were 0.32 V off, where 0.25 was allowed and predicting no change gives 0.44. That supports a large change's direction, and not its size. The other quantities are unchecked. Measured with Dy alone, in other stacks: about −0.25 V from a 1 nm cap, of which an unknown share reached the interface (Van Elshocht et al., Journal of Vacuum Science and Technology B 27, 209, 2009).", "limits": "There is no silicon channel, gate metal or fixed charge, and the layer was put at the interface by hand. The potentials have no explicit long-range electrostatics. PET-MAD's energies favour large dipoles more than r²SCAN's do, so it probably exaggerates differences between layers. The slab's free faces can set its gap. The melt's height is fixed by an assumed volume for each oxide, which the added thickness mostly repeats.", "note": "This is one small glass. Its step scatters from glass to glass by 0.6 to 1.2 V, depending on the layer, so only the mean of many is a prediction. A state's shares are as our DFT code divides it among the atoms, and another division would give other shares.", "caution": "Some of these results are doubtful; see the notes after them.", "zero_of_the_shifts": "The blank only adds HfO₂ to HfO₂, which should shift nothing, yet its vacuum step lies 0.26 ± 0.05 V from that of the stack with no layer, for an unknown cause. So the zero of these shifts is unsure by about that much, and those from the blank were mostly more negative than the measured ones. This layer's mean shift is negative from the blank and positive from the stack with no layer, so the calculation doesn't show which way it moves a threshold.", "threshold_shift_of_all_cells_V": {"mean": -0.129, "standard_error": 0.079, "cells": 127, "mean_from_the_stack_with_no_layer": 0.136}, "r2SCAN": {"vacuum_step_hafnia_less_silica_eV": -0.557, "slab_gap_eV": 3.531, "highest_filled_state_shares": {"Si": 0.0, "O": 0.95, "Hf": 0.05, "Ta": 0.0, "Dy": 0.0}, "lowest_empty_state_shares": {"Si": 0.01, "O": 0.35, "Hf": 0.03, "Ta": 0.61, "Dy": 0.0}, "threshold_shift_V": -1.276, "largest_force_left_eV_per_angstrom": 0.088, "dopants": {"Dy": {"effective_coordination_number": 5.67, "oxygen_bond_angstrom": 2.285, "share_of_its_oxygens_on_Si": 0.6, "share_of_its_oxygens_on_Hf": 0.2}, "Ta": {"effective_coordination_number": 5.15, "oxygen_bond_angstrom": 1.936, "share_of_its_oxygens_on_Si": 0.29, "share_of_its_oxygens_on_Hf": 0.54}}, "Si_O_Si_bridges": 41, "oxygens_on_one_Si": 14, "O_O_bonds": 0}, "structure_from_the_learned_potentials": {"cell_angstrom": [10.5, 10.5, 30.0], "elements": "Si O O O O Si O Si O O O O O O O O Si O O O O Si Si O Si Si Si Si O O O O O O O O O Si O O O Si Si O O O Si O Si Si Si Si O O Si O O O O O O O Si Si O O Si Si O Si O O Hf O O O Hf O O Hf O Hf Hf Hf O O O Hf Hf Hf O O O O O O O O O O O Hf O Hf Hf O O O Hf Hf O Hf O Hf O O O O O Hf Hf O O O O O Hf O O O O Hf Hf O Hf O O O O O O O Hf Hf Ta Dy O O O O O Ta O O Ta O Ta O O Dy O Ta O O O O Ta O O O", "tags": "11111001100110100000000001110111011111111100100110011011011010110000000121211111112121121212121212212222112111111121222221222111221221112222122211111111111111111111111111", "positions_angstrom": [[3.131, 9.596, 14.362], [4.532, 4.483, 11.167], [0.094, 1.106, 12.378], [2.694, 7.459, 11.667], [4.242, 0.021, 10.676], [8.188, 0.898, 7.032], [1.486, 5.811, 5.383], [2.89, 0.511, 11.361], [8.063, 7.353, 11.913], [5.612, 6.841, 7.38], [10.018, 4.666, 8.643], [7.122, 4.396, 11.692], [0.32, 5.754, 19.81], [2.063, 1.444, 8.003], [8.943, 9.239, 10.412], [3.98, 1.221, 6.055], [5.26, 0.381, 6.625], [0.76, 6.857, 7.699], [5.217, 0.581, 8.226], [10.128, 4.132, 6.136], [8.543, 2.496, 7.359], [6.962, 6.324, 8.178], [1.515, 7.2, 6.292], [6.756, 0.891, 6.22], [4.861, 9.972, 9.334], [1.477, 6.563, 11.214], [9.911, 2.07, 11.246], [7.207, 2.86, 12.246], [9.312, 0.175, 6.058], [2.843, 10.4, 12.879], [5.638, 6.633, 12.036], [1.454, 5.476, 12.505], [3.102, 7.544, 6.506], [0.01, 7.18, 10.974], [3.066, 2.149, 11.492], [9.995, 8.95, 12.808], [6.281, 9.384, 9.919], [4.072, 3.766, 15.122], [1.746, 0.08, 10.27], [10.375, 1.64, 9.717], [6.377, 5.65, 9.545], [4.248, 3.098, 12.049], [1.259, 4.335, 6.097], [4.125, 8.691, 8.641], [1.717, 5.659, 9.901], [7.865, 5.227, 7.313], [2.407, 1.551, 6.373], [7.774, 4.586, 15.996], [6.869, 7.319, 12.984], [0.943, 5.465, 8.52], [9.067, 4.085, 7.392], [7.753, 9.171, 9.318], [5.667, 2.306, 12.124], [0.387, 9.993, 7.922], [9.397, 8.191, 11.546], [7.674, 2.852, 13.785], [1.448, 0.438, 5.677], [8.273, 2.017, 11.348], [3.768, 3.771, 13.457], [7.754, 7.709, 8.611], [10.292, 3.599, 11.733], [8.077, 10.421, 8.377], [5.957, 5.301, 11.043], [0.199, 4.526, 13.008], [0.643, 8.482, 5.74], [5.111, 9.277, 6.301], [0.287, 9.986, 6.299], [4.492, 8.036, 7.184], [2.027, 2.975, 5.639], [0.948, 0.635, 8.924], [1.867, 4.512, 7.6], [0.596, 3.764, 14.333], [8.361, 9.616, 23.078], [0.745, 1.148, 15.25], [4.48, 9.609, 24.564], [0.711, 9.843, 20.258], [10.162, 7.801, 20.418], [9.135, 2.309, 16.308], [0.542, 2.731, 20.244], [5.045, 0.797, 16.919], [6.404, 8.175, 19.823], [4.48, 7.753, 20.463], [0.526, 0.855, 24.175], [10.067, 0.369, 16.964], [7.246, 0.867, 22.795], [8.935, 0.908, 18.909], [1.21, 7.724, 19.049], [5.778, 0.862, 24.189], [9.673, 4.31, 20.513], [3.118, 6.1, 23.084], [3.853, 8.21, 18.543], [1.671, 9.602, 24.603], [0.849, 1.739, 17.803], [4.48, 6.104, 24.566], [0.985, 9.655, 17.412], [1.673, 6.1, 24.603], [8.121, 4.431, 19.124], [6.926, 6.116, 24.617], [1.676, 2.601, 24.602], [8.65, 6.176, 21.001], [4.53, 4.36, 22.601], [0.529, 7.853, 24.18], [4.527, 0.857, 22.603], [0.528, 4.353, 24.179], [0.871, 2.992, 16.136], [3.422, 0.894, 18.284], [4.484, 2.612, 24.558], [6.469, 2.58, 17.421], [10.091, 0.958, 20.565], [2.327, 9.519, 18.911], [2.82, 3.184, 15.942], [2.342, 2.643, 18.995], [5.876, 2.954, 20.399], [4.431, 4.296, 20.487], [9.773, 0.867, 22.591], [3.093, 2.766, 20.892], [9.778, 7.861, 22.596], [4.531, 7.852, 22.606], [9.731, 9.616, 24.549], [5.777, 4.362, 24.191], [8.364, 6.116, 23.084], [2.46, 6.52, 16.923], [7.249, 7.864, 22.798], [6.926, 2.614, 24.611], [6.923, 9.614, 24.608], [8.7, 9.62, 20.873], [7.224, 2.352, 19.255], [8.568, 2.512, 20.951], [2.0, 0.852, 22.787], [9.732, 6.11, 24.557], [6.822, 0.781, 15.551], [8.362, 2.617, 23.08], [3.116, 9.603, 23.086], [3.292, 9.332, 20.834], [7.645, 9.582, 19.099], [10.13, 6.029, 16.536], [9.775, 4.364, 22.595], [2.004, 7.851, 22.794], [7.248, 4.369, 22.8], [2.0, 4.352, 22.789], [3.667, 4.045, 18.684], [9.734, 2.612, 24.551], [5.779, 7.86, 24.193], [3.116, 2.604, 23.081], [7.298, 6.297, 19.248], [3.621, 6.295, 13.24], [8.36, 9.67, 17.214], [3.364, 6.129, 20.95], [5.271, 2.728, 15.372], [3.815, 0.082, 15.447], [9.195, 10.272, 14.961], [0.221, 10.388, 13.865], [5.842, 5.843, 20.333], [1.545, 9.234, 14.583], [0.988, 6.111, 17.864], [7.019, 6.199, 14.119], [7.356, 9.415, 15.493], [9.585, 5.6, 13.555], [1.137, 4.199, 17.868], [4.546, 7.173, 16.638], [4.328, 5.367, 15.26], [8.683, 5.996, 15.178], [6.253, 0.479, 18.75], [3.875, 8.13, 14.432], [6.687, 8.75, 13.74], [6.426, 6.419, 17.652], [7.397, 2.734, 15.705], [8.413, 7.784, 15.539], [8.783, 7.686, 18.961], [5.803, 9.196, 16.575]]}, "structure_after_r2SCAN": {"cell_angstrom": [10.5, 10.5, 30.0], "elements": "Si O O O O Si O Si O O O O O O O O Si O O O O Si Si O Si Si Si Si O O O O O O O O O Si O O O Si Si O O O Si O Si Si Si Si O O Si O O O O O O O Si Si O O Si Si O Si O O Hf O O O Hf O O Hf O Hf Hf Hf O O O Hf Hf Hf O O O O O O O O O O O Hf O Hf Hf O O O Hf Hf O Hf O Hf O O O O O Hf Hf O O O O O Hf O O O O Hf Hf O Hf O O O O O O O Hf Hf Ta Dy O O O O O Ta O O Ta O Ta O O Dy O Ta O O O O Ta O O O", "tags": "11111001100110100000000001110111011111111100100110011011011010110000000121211111112121121212121212212222112111111121222221222111221221112222122211111111111111111111111111", "positions_angstrom": [[2.992, 9.432, 14.273], [4.429, 4.36, 10.994], [-0.084, 0.954, 12.27], [2.518, 7.429, 11.704], [4.196, -0.032, 10.671], [8.188, 0.898, 7.032], [1.486, 5.811, 5.383], [2.815, 0.414, 11.324], [7.914, 7.249, 11.748], [5.612, 6.841, 7.38], [10.018, 4.666, 8.643], [6.996, 4.275, 11.6], [0.135, 5.508, 19.661], [2.063, 1.444, 8.003], [8.929, 9.203, 10.407], [3.98, 1.221, 6.055], [5.26, 0.381, 6.625], [0.76, 6.857, 7.699], [5.217, 0.581, 8.226], [10.128, 4.132, 6.136], [8.543, 2.496, 7.359], [6.962, 6.324, 8.178], [1.515, 7.2, 6.292], [6.756, 0.891, 6.22], [4.861, 9.972, 9.334], [1.359, 6.492, 11.198], [9.789, 1.972, 11.164], [7.081, 2.724, 12.107], [9.312, 0.175, 6.058], [2.709, 10.276, 12.813], [5.489, 6.523, 11.889], [1.334, 5.361, 12.446], [3.102, 7.544, 6.506], [-0.126, 7.022, 10.864], [2.931, 2.053, 11.414], [9.905, 8.713, 12.771], [6.278, 9.395, 9.919], [3.924, 3.621, 14.972], [1.693, -0.012, 10.229], [10.345, 1.616, 9.654], [6.347, 5.588, 9.482], [4.138, 3.002, 11.906], [1.259, 4.335, 6.097], [4.125, 8.691, 8.641], [1.738, 5.634, 9.886], [7.865, 5.227, 7.313], [2.407, 1.551, 6.373], [7.563, 4.402, 15.831], [6.733, 7.187, 12.835], [0.943, 5.465, 8.52], [9.067, 4.085, 7.392], [7.745, 9.172, 9.314], [5.539, 2.184, 11.975], [0.387, 9.993, 7.922], [9.292, 8.048, 11.471], [7.558, 2.659, 13.638], [1.448, 0.438, 5.677], [8.148, 1.917, 11.178], [3.66, 3.698, 13.298], [7.754, 7.709, 8.611], [10.172, 3.496, 11.622], [8.077, 10.421, 8.377], [5.849, 5.187, 10.935], [0.053, 4.42, 12.902], [0.643, 8.482, 5.74], [5.111, 9.277, 6.301], [0.287, 9.986, 6.299], [4.492, 8.036, 7.184], [2.027, 2.975, 5.639], [0.948, 0.635, 8.924], [1.867, 4.512, 7.6], [0.362, 3.603, 14.213], [8.157, 9.328, 22.901], [0.585, 0.984, 15.123], [4.276, 9.321, 24.387], [0.543, 9.601, 20.115], [9.956, 7.534, 20.258], [8.942, 2.115, 16.192], [0.36, 2.471, 20.088], [4.908, 0.574, 16.826], [6.229, 7.909, 19.665], [4.301, 7.466, 20.304], [0.322, 0.566, 23.998], [9.909, 0.168, 16.833], [7.042, 0.579, 22.617], [8.772, 0.643, 18.751], [1.012, 7.49, 18.895], [5.573, 0.574, 24.011], [9.496, 4.042, 20.34], [2.914, 5.812, 22.906], [3.679, 7.966, 18.393], [1.467, 9.314, 24.425], [0.679, 1.546, 17.639], [4.276, 5.816, 24.388], [0.811, 9.453, 17.278], [1.468, 5.811, 24.425], [7.955, 4.175, 18.931], [6.721, 5.828, 24.439], [1.471, 2.313, 24.424], [8.446, 5.905, 20.816], [4.326, 4.071, 22.423], [0.324, 7.564, 24.002], [4.322, 0.569, 22.426], [0.323, 4.064, 24.001], [0.697, 2.834, 16.0], [3.251, 0.632, 18.146], [4.279, 2.323, 24.38], [6.261, 2.331, 17.268], [9.918, 0.7, 20.409], [2.157, 9.266, 18.782], [2.636, 3.033, 15.726], [2.18, 2.382, 18.842], [5.731, 2.714, 20.241], [4.258, 4.024, 20.32], [9.569, 0.578, 22.414], [2.916, 2.497, 20.722], [9.573, 7.573, 22.418], [4.326, 7.564, 22.429], [9.526, 9.328, 24.372], [5.573, 4.074, 24.013], [8.159, 5.827, 22.906], [2.289, 6.299, 16.788], [7.044, 7.576, 22.621], [6.722, 2.325, 24.433], [6.719, 9.325, 24.43], [8.518, 9.334, 20.69], [7.06, 2.098, 19.092], [8.386, 2.247, 20.773], [1.795, 0.564, 22.61], [9.528, 5.822, 24.38], [6.647, 0.59, 15.388], [8.157, 2.328, 22.902], [2.912, 9.315, 22.908], [3.107, 9.044, 20.679], [7.466, 9.305, 18.932], [9.973, 5.777, 16.349], [9.571, 4.076, 22.417], [1.8, 7.563, 22.616], [7.044, 4.081, 22.622], [1.796, 4.064, 22.611], [3.535, 3.737, 18.503], [9.53, 2.324, 24.374], [5.575, 7.571, 24.015], [2.912, 2.316, 22.903], [7.118, 6.032, 19.066], [3.526, 6.163, 13.14], [8.2, 9.454, 17.061], [3.173, 5.846, 20.762], [5.13, 2.594, 15.177], [3.675, -0.075, 15.339], [9.048, 10.079, 14.824], [0.095, 10.224, 13.751], [5.647, 5.579, 20.136], [1.415, 9.069, 14.492], [0.809, 5.892, 17.709], [6.859, 6.02, 13.923], [7.206, 9.245, 15.358], [9.429, 5.498, 13.388], [0.999, 3.987, 17.742], [4.385, 7.003, 16.502], [4.178, 5.215, 15.15], [8.502, 5.801, 15.024], [6.092, 0.236, 18.63], [3.747, 7.972, 14.35], [6.534, 8.602, 13.598], [6.257, 6.196, 17.466], [7.218, 2.548, 15.553], [8.195, 7.563, 15.427], [8.605, 7.413, 18.77], [5.657, 9.006, 16.462]]}, "notes_on_the_results": {"known_limit": "Where our DFT code holds a lanthanide's 4f shell in the core, it uses pslibrary's PAW files with an added f projector. That projector was set by agreement with VASP, so a repeat in VASP isn't wholly independent. "}, "run_times": ["melt and quench of 2 cells with the learned potential PET-MAD, 64 runs (170 atoms): 2,599 to 6,915 s each on 4 vCPUs (AMD EPYC, Intel Xeon).", "r²SCAN relaxation in our DFT code, 128 runs (170 atoms): 125 to 1,267 s each on 16 vCPUs (AMD EPYC, Intel Xeon).", "HSE06 single point in our DFT code, 4 runs (170 atoms): 543 to 1,200 s each on 16 vCPUs (AMD EPYC, Intel Xeon)."]}